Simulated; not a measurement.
{"formula": "Tl5I5Cl", "space_group": "C2/m", "property": "relaxed structure and formation energy", "method": {"name": "r²SCAN+rVV10", "program": "our DFT code"}, "notes": ["A learned potential took the relaxation's first steps, and DFT finished it. No distortion of lower symmetry was looked for, except any that an order of spins or orbitals brings, so the crystal may be unstable against one.", "The values with spin–orbit coupling rest on a further run, with no atom moved. All the others leave it out. In our tests on six compounds, our DFT code and VASP differed by 0.01 eV per atom on average in the coupling's effect on the formation energy.", "The hull is built from a list of measured and predicted phases of these elements, in the same method. Most of those were relaxed by a learned potential and then loosely by DFT, which in a few left the potential's cell as it was.", "Without spin–orbit coupling, which lowers free atoms of Tl, Pb, Bi and Po, the cohesive energy is too high.", "The states at the Fermi level are averaged over about 0.1 eV.", "A label such as Tl1 counts that element's sites, in the structure's order.", "The formation energy is relative to hcp Tl, solid I₂ and Cl₂ molecules.", "Our list of phases has no other structure of this formula, so none was compared."], "structure": {"cell": {"a": 15.13, "b": 6.587, "c": 9.364, "beta": 108.31}, "sites": [["Tl", "2a", 0, 0, 0], ["Tl", "4i", 0.3466, 0, 0.6782], ["Tl", "4i", 0.3441, 0, 0.164], ["I", "2d", 0, 0.5, 0.5], ["I", "4i", 0.1672, 0, 0.8267], ["I", "4i", 0.1749, 0, 0.338], ["Cl", "2b", 0, 0.5, 0]], "relaxed_in": "r²SCAN+rVV10", "before_relaxation": {"source": "a calculated one from the Alexandria database", "space_group": "C2/m", "cell": {"a": 15.522, "b": 6.722, "c": 9.665, "beta": 108.58}, "sites": [["Tl", "2a", 0, 0, 0], ["Tl", "4i", 0.3451, 0, 0.6773], ["Tl", "4i", 0.346, 0, 0.171], ["I", "2d", 0, 0.5, 0.5], ["I", "4i", 0.1718, 0, 0.8391], ["I", "4i", 0.1781, 0, 0.3333], ["Cl", "2b", 0, 0.5, 0]]}}, "values": {"formation_energy_eV_per_atom": -0.678, "energy_above_hull_meV_per_atom": 73, "cohesive_energy_eV_per_atom": 2.53, "band_gap_eV": 0.0, "states_at_fermi_level_per_eV_per_atom": 0.34, "unenhanced_sommerfeld_coefficient_mJ_per_K2_per_mol_of_atoms": 0.81, "density_g_per_cm3": 6.34, "volume_Å3_per_atom": 40.28, "magnetic_order": "none", "formation_energy_with_spin_orbit_eV_per_atom": -0.612, "band_gap_with_spin_orbit_eV": 0.0, "states_at_fermi_level_with_spin_orbit_per_eV_per_atom": 0.36, "dimensions_of_bonding": 3, "is_polar": false, "nearest_neighbours_Å": {"Tl–Cl": 3.17, "Tl–I": 3.26}, "neighbours": {"Tl1": "2 Cl at 3.29 Å and 4 I (2 at 3.41 and 2 at 3.43 Å)", "Tl2 and Tl3": "1 Cl at 3.17 to 3.19 Å and 5 I at 3.26 to 3.44 Å [TlClI₅ octahedron, angles 85 to 94°]", "I1": "4 Tl (2 at 3.26 and 2 at 3.29 Å)", "I2 and I3": "5 Tl at 3.30 to 3.44 Å", "Cl": "6 Tl (2 at 3.17, 2 at 3.19 and 2 at 3.29 Å)"}, "lowest_mixture_of_other_formulas": [{"formula": "TlI", "space_group": "Cmcm", "share_of_atoms": 0.636, "formation_energy_eV_per_atom": -0.724, "structure_is_from": "the Materials Project"}, {"formula": "TlCl", "space_group": "Pm-3m", "share_of_atoms": 0.182, "formation_energy_eV_per_atom": -1.214, "structure_is_from": "the Materials Project"}, {"formula": "TlI3", "space_group": "Pnma", "share_of_atoms": 0.182, "formation_energy_eV_per_atom": -0.383, "structure_is_from": "the Materials Project"}], "energy_above_that_mixture_meV_per_atom": 73}, "notes_on_the_results": {"notes": ["Through its 4 I and 2 Cl, Tl1 shares edges with 10 Tl, and corners with 6 Tl (Tl–Cl/I–Tl 176 to 180°). Through its 5 I and 1 Cl, Tl2 shares edges with 9 Tl, and corners with 6 Tl (Tl–Cl/I–Tl 169 to 180°). Through its 5 I and 1 Cl, Tl3 shares edges with 10 Tl, and corners with 4 Tl (Tl–Cl/I–Tl 173 to 180°).", "No moments survive from a start with parallel spins.", "Its Fermi level lies about 0.4 eV below a gap of about 2.0 eV, with 1 hole between them for every 11 atoms."], "on_the_method": {"known_error": "On compounds with a large volume per atom in our tests, it missed measured formation enthalpies by 0.06 eV per atom and volumes by 1.7% on average. Its competing phases and elements may have used any of our builds. Put on one zero, their energies agreed within 0.13 meV per atom in nine of ten, but about one magnetic run in fifty ended in another state."}}, "run_times": {"relaxation_and_ground_state": ["The learned potential PET-MAD, first guess at the structure, which DFT may not use (11 atoms): 19 s on 4 vCPUs (AMD EPYC).", "Our DFT code, r²SCAN+rVV10 single point, 2 runs (11 atoms): 15 s (36 k-points, light settings) and 27 s (30 k-points, spin-polarised) on 4 vCPUs (Intel Xeon).", "Our DFT code, r²SCAN+rVV10 single point (11 atoms, 36 k-points, spin-polarised, light settings): 6 s on 16 vCPUs (AMD EPYC).", "Our DFT code, r²SCAN+rVV10 relaxation, 2 runs (11 atoms): 21 s (100 k-points, 7 steps) and 42 s (240 k-points, 4 steps) on 16 vCPUs (Intel Xeon).", "Our DFT code, r²SCAN+rVV10 single point with band energies (11 atoms, 120 k-points, bands at 154 k-points): 30 s on 16 vCPUs (Intel Xeon).", "Our DFT code, r²SCAN+rVV10 single point with density of states (11 atoms, 36 k-points, 288-point k-mesh for the density of states): 14 s on 16 vCPUs (Intel Xeon).", "Our DFT code, r²SCAN+rVV10+SOC single point with density of states (11 atoms, 36 k-points, 288-point k-mesh for the density of states): 59 s on 16 vCPUs (Intel Xeon).", "Together these used 50 vCPU-minutes."]}}